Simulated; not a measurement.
{"formula": "CaCoN3", "space_group": "C2/m", "property": "orbital make-up of the electronic states", "method": {"name": "r²SCAN, with Löwdin's projections of the states", "program": "our DFT code", "known_error": "In our tests on 61 crystals, our DFT code and VASP agreed within 0.05 eV on a centre and 1 point on a share nine times in ten, but another choice of orbitals often changes a share by 10 to 60% of itself, and typically moves a centre by 0.1 eV, or by 0.3 for an early metal's d and 0.7 for a metal's p."}, "notes": ["Our DFT code projects the states on free atoms' orbitals, made orthogonal by Löwdin's method, and our own script averages over energy, so counts and shares are approximate.", "A shell's centre is the mean energy of the middle 80% of its filled states, over all its element's atoms, and its marks are the means around their 10% and 90% points. Its count includes its share of the bonds, so a formally empty shell has one too.", "What a shell has below the lowest energy that is counted, as in the 2s bands of N, O and F, is left out, so its count can be short.", "Energies are from the valence-band top, and states are counted down to −12 eV. A shell may have gaps between its marks, so its centre is a mean and needn't be a level. Weight in a distant band can pull a mark far out, and the centre too.", "The shares of the highest filled and the lowest empty state are means over any states that are degenerate with them. Those within 0.3 eV can differ, since a flatter band nearby can outweigh that state.", "The rest of the states lies in shells that aren't named, such as most elements' outer s, or in no orbital, as between the atoms. Most metals' empty p shells aren't projected on, so their neighbours' counts and shares take in part of that weight.", "The empty d shell of Ca is projected on for the shares, and not for the counts.", "The d shell of Ca is wide enough to take in part of the neighbours' states, so its weight in the filled states can be too high.", "The remaining notes are on the crystal's structure and ground state.", "r²SCAN can choose the wrong magnetic order, or give one to a crystal that really has none."], "caution": "The crystal's structure or ground state is in some doubt; see the notes after the results.", "values": {"filled_shells": {"Co 3d": {"electrons_per_atom": 7.3, "centre_eV": -2.93, "lower_mark_eV": -5.4, "upper_mark_eV": -1.4}, "N 2p": {"electrons_per_atom": 3.6, "centre_eV": -5.57, "lower_mark_eV": -8.3, "upper_mark_eV": -1.5}}, "shares_within_0.3_eV_of_the_valence_band_top_percent": {"N 2p": 60, "Co 3d": 24, "Ca 3d": 9, "the rest": 7}, "shares_within_0.3_eV_of_the_conduction_band_bottom_percent": {"Co 3d": 69, "N 2p": 22, "Ca 3d": 7, "the rest": 2}, "shares_of_the_highest_filled_state_percent": {"N 2p": 57, "Co 3d": 29, "Ca 3d": 7, "the rest": 7}, "shares_of_the_lowest_empty_state_percent": {"Co 3d": 67, "N 2p": 21, "Ca 3d": 10, "the rest": 1}}, "structure": {"cell": {"a": 11.216, "b": 3.69, "c": 7.451, "beta": 107.27}, "sites": [["Ca", "4i", 0.1752, 0, 0.3034], ["Co", "4i", 0.4557, 0, 0.3474], ["N", "4i", 0.3524, 0, 0.9481], ["N", "4i", 0.3769, 0, 0.5298], ["N", "4i", 0.3906, 0, 0.1108]], "relaxed_in": "r²SCAN", "starting_structure": "a calculated one from the Open Quantum Materials Database"}, "ground_state": {"method": "r²SCAN", "program": "our DFT code", "energy_above_hull_meV_per_atom": 29, "magnetic_order": "antiferromagnetic"}, "notes_on_the_results": {"notes": ["The remaining notes are on the crystal's structure and ground state.", "Without a U, the gap in r²SCAN of a compound with moments on an open d shell can be several times too narrow."]}, "run_times": {"this_property": ["Our DFT code, r²SCAN single point with density of states, 2 runs (20 atoms, 120 k-points, 704-point k-mesh for the density of states, spin-polarised): 85 s to 1.8 min each on 16 vCPUs (AMD EPYC).", "Of these, the runs added for the analysis of the shells (methods run: r²SCAN) used 29 vCPU-minutes.", "Of these, the runs added for the analysis of the band edges (methods run: r²SCAN) used 23 vCPU-minutes.", "A calculation may also rest on runs that weren't added for it."]}}